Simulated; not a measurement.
{"step": "SiBrI3* → SiBrI2* + I*", "face": "TaSi₂(10-12)", "about": "Part of a network of reactions for the thermal atomic layer deposition of TaSi2 on itself. The slab was cut from the crystal at rev-vdW-DF2's lattice (a = 4.800, c = 6.586 Å), and is 7.6 Å thick, with its lowest 52% of atoms held and Si outermost. In rev-vdW-DF2 it had the lowest surface energy of 24 endings of 6 low-index faces that aren't polar, each in its smallest cell, at chemical potentials midway between those of the film's equilibria with its two neighbouring solids. In rev-vdW-DF2's tests of this slab with Cl, CO and an adatom, a finer k-mesh than the energies' moved an energy of adsorption by up to 0.009 eV (0.6%), a wider cell (where the site was the same) by 0.01 eV (0.7%), and more held layers by 0.06 eV (3.8%), where the percentages are of those energies' mean size.", "method": "Plane-wave PAW DFT in our DFT code. rev-vdW-DF2 made the structures and vibrations, from starts that learned potentials proposed, and r²SCAN+rVV10, optB88-vdW and RPBE are single points on those structures. optB88-vdW is close kin to rev-vdW-DF2, so their agreement shows little, and RPBE has no dispersion, so it binds large fragments too weakly. A star marks what is adsorbed. Each fragment is alone in its cell on a clean face, where a film that grows is crowded and rough. Energies are electronic, with no zero-point energy unless they say so. The slab is Ta27Si60, with its lowest 45 atoms held, in a cell of 1.53 nm² by 27.5 Å, with a dipole correction. Its k-mesh is 2×2 shifted for structures and 3×3 shifted for energies, which are extrapolated from a Gaussian smearing of 0.2 eV. Each energy had a search for lower electronic states. rev-vdW-DF2's also tested for a magnet, and the other methods have spin only where it found one. Wavenumbers are with the slab held still, so by the reduced mass the stretch of a bond to one of its atoms is too low, by up to about half where that atom is much the lighter. Reactants and products are each at their lowest found, and apart, from runs that aren't among those timed here. For a metal complex that any cycle doses, a whole silane, H2, O2, O3 and N2O, that is only among the forms in which it lands from the gas. Free molecules and solids were relaxed in rev-vdW-DF2 too, in cells and meshes of their own, and each method has one cutoff for them and the slab. Atoms count as bonded within 1.22 times the sum of their covalent radii plus 0.1 Å, and hollows of different stacking aren't told apart.", "search": "The learned potential PET-MAD began 18 scans and 40 guesses with the bonds half made, and refined the lowest, which it also tried at 24 other places. Another learned potential climbed from 32 copies of the lowest tops. DFT tried 3 of the lowest paths, and a lower one may exist. Moves between sites and conformers are taken to be faster than the step. One calculator jumped between all these structures, which is the likely cause of any warning on its trajectory's energy.", "known_errors": ["Against 15 barriers of small molecules on Ru, Rh, Ir and NiAl, derived from measurements (three are those of functionals that match molecular beams, one of them RPBE), the mean absolute error was 0.41 eV (46% of the mean size) in rev-vdW-DF2, 0.50 (55%) in r²SCAN+rVV10, 0.35 (39%) in optB88-vdW and 0.16 (18%) in RPBE. On average rev-vdW-DF2 put the 7 from the gas 0.56 eV (77%) too low, the 5 splittings on the surface 0.29 eV (31%) too low and the 3 recombinations 0.28 eV (22%) too high. In rev-vdW-DF2, 29 differences between them of over 0.2 eV (0.87 on average) were 58% off, and 86% had the right sign. So rev-vdW-DF2 missed our pass mark (0.2 eV and 25%, with differences under 50% off and 85% right in sign). RPBE met it. Trends between faces are barely tested. No measured case had a halogen, a precursor or a large ligand, or was on Mo or a silicide.", "A random 162 steps were searched again on PET-MAD alone, about three times as hard and from another seed. In rev-vdW-DF2 its top was over 0.1 eV lower (about 14% of a typical barrier) in 24, and that much higher in 11. Only 10 of the lower ones were converged saddles that lead to the products, and those were at most 0.5 eV lower.", "As a test of the program alone, VASP made r²SCAN+rVV10 single points on the same structures for 1099 steps of smaller fragments without spin. Its barriers differed from our DFT code's by a mean 0.004 eV (0.6% of their mean size), and by at most 0.03."], "outcome": "The top is a saddle that was converged on DFT's forces, with a negative curvature along its mode. DFT relaxations from its two sides gave the structures before and after it. Those could stop at 0.05 eV/Å, so either may be a shelf and no true minimum.", "top_above_the_reactants_eV": {"rev-vdW-DF2": 0.16, "r²SCAN+rVV10": 0.24, "optB88-vdW": 0.14, "RPBE": 0.14, "range": "0.10 eV, 59% of their mean size (0.10 eV without RPBE)"}, "top_above_the_free_molecule_eV": {"rev-vdW-DF2": -0.61, "r²SCAN+rVV10": -0.48, "optB88-vdW": -0.68, "RPBE": 0.56, "range": "1.24 eV, 213% of their mean size (0.20 eV without RPBE)", "signs": "differ, but only by RPBE's"}, "reaction_energy_eV": {"rev-vdW-DF2": -1.7, "r²SCAN+rVV10": -1.71, "optB88-vdW": -1.62, "RPBE": -1.21, "range": "0.50 eV, 32% of their mean size (0.09 eV without RPBE)", "signs": "agree"}, "rates": {"about": "By transition-state theory, at kT/h over the highest in free energy of the top and the two sides, with no tunnelling, diffusion or count of equivalent paths. Where two fragments meet, a constant is per site, and is to be multiplied by both coverages. The adsorbate's atoms vibrate harmonically on a rigid slab, with imaginary modes and those under 50 cm⁻¹ raised to that, which understates the entropy of what is loosely bound.", "°C": [200, 300, 400], "forward": {"rev-vdW-DF2_zero_point_change_to_the_top_eV": -0.01, "rev-vdW-DF2_prefactor_over_the_top_at_300_°C_per_s": "3.1e+12", "log10_rate_constant_per_s": {"rev-vdW-DF2": [10.9, 11.2, 11.4], "r²SCAN+rVV10": [10.0, 10.5, 10.8], "optB88-vdW": [11.2, 11.4, 11.6], "RPBE": [11.2, 11.4, 11.6], "range": [1.2, 0.9, 0.8], "range_without_RPBE": [1.2, 0.9, 0.8]}}, "backward": {"rev-vdW-DF2_zero_point_change_to_the_top_eV": -0.01, "rev-vdW-DF2_prefactor_over_the_top_at_300_°C_per_s": "5.6e+12", "log10_rate_constant_per_s": {"rev-vdW-DF2": [-7.0, -3.5, -1.1], "r²SCAN+rVV10": [-8.0, -4.3, -1.8], "optB88-vdW": [-5.9, -2.7, -0.4], "RPBE": [-1.6, 1.0, 2.7], "range": [6.4, 5.3, 4.5], "range_without_RPBE": [2.1, 1.6, 1.4]}}, "from_the_gas": {"about": "Of an ideal gas that is trapped at every collision, and then either leaves or takes this step, on 15 sites a nm².", "collisions_per_site_and_s_at_10_Pa": [3700.0, 3300.0, 3100.0], "log10_chance_per_collision": {"rev-vdW-DF2": [0.0, -0.3, -0.6], "r²SCAN+rVV10": [-0.5, -1.1, -1.5], "optB88-vdW": [0.0, -0.1, -0.3], "RPBE": [-11.4, -10.1, -9.2], "range": [11.4, 10.0, 8.9], "range_without_RPBE": [0.5, 1.0, 1.2]}}}, "in_rev-vdW-DF2": {"apart": {"SiBrI3*": "I to 1 Si and 1 Ta", "SiBrI2*": "Si to 1 Ta; I to 1 Si and 1 Ta", "I*": "I to 1 Si and 2 Ta"}, "along_the_path": {"before": {"eV_against_the_top_on_the_structures_mesh": -0.11, "parting_Si2–I5_Å": 2.62, "bonded": "I to 1 Si and 1 Ta"}, "top": {"eV_against_the_top_on_the_structures_mesh": 0.0, "parting_Si2–I5_Å": 2.88, "bonded": "I to 1 Si and 1 Ta"}, "after": {"eV_against_the_top_on_the_structures_mesh": -1.36, "parting_Si2–I5_Å": 3.66, "bonded": "Si to 1 Si; I to 1 Si and 1 Ta (×2)"}}, "at_the_top": {"bonds_to_the_slab_Å": {"I5–Si(s)": [2.83], "I5–Ta(s)": [2.87]}, "own_bonds_Å": {"Br1–Si2": 2.26, "Si2–I3": 2.52, "Si2–I4": 2.54, "Si2–I5": 2.88}, "bader_charge_e": -0.4, "bader_charges_e": {"Br1": -0.62, "Si2": 1.22, "I3": -0.39, "I4": -0.38, "I5": -0.24}, "work_function_eV": {"clean": 4.94, "with_it": 5.26}, "d_band_centre_of_the_bonded_atoms_when_clean_eV": 0.62, "largest_move_of_a_slab_atom_Å": 0.14, "wavenumbers_cm-1": "37i 7 20 22 34 38 47 61 62 82 113 120 275 326 378", "structure_Å": "Br1 0.00 0.00 5.51; Si2 0.61 0.56 3.41; I3 1.32 2.97 3.56; I4 2.67 -0.84 2.91; I5 -1.48 -0.81 1.97; Ta(s) -0.55 -0.90 -0.74; Si(s) -2.93 -2.16 -0.04"}}, "notes": ["SiBrI3* is taken as it lands from the gas, with no full bond from its Si to the slab. A form with one may be much lower, and may be the one in which it lands on another face.", "In RPBE the reactant lies above the free molecule at this structure, so that method's rates here mean little."], "notes_on_the_results": {"doubts": ["I* moves an atom of the slab by 1.39 Å, so it doesn't simply lie on the face as that was cut."]}, "run_times": ["a search for a fragment's poses with the learned potential PET-MAD (92 atoms): 597 s on 16 vCPUs (AMD EPYC).", "a search for a step's saddles with the learned potential PET-MAD (92 atoms): 1,375 s on 16 vCPUs (AMD EPYC).", "rev-vdW-DF2 search for a saddle and its ends in our DFT code, with the learned potential PET-MAD choosing the steps, 2 runs (92 atoms): 948 to 1,919 s each on 16 vCPUs (Intel Xeon).", "rev-vdW-DF2 relaxation of a slab in our DFT code (87 atoms): 36 s on 16 vCPUs (AMD EPYC).", "rev-vdW-DF2 single point on a slab in our DFT code, with a search for lower electronic states, 3 runs (87 to 92 atoms): 43 to 578 s each on 16 vCPUs (AMD EPYC).", "r²SCAN+rVV10 single point on a slab in our DFT code, with a search for lower electronic states, 2 runs (87 to 92 atoms): 273 to 309 s each on 16 vCPUs (AMD EPYC).", "optB88-vdW single point on a slab in our DFT code, with a search for lower electronic states, 2 runs (87 to 92 atoms): 62 to 106 s each on 16 vCPUs (AMD EPYC).", "RPBE single point on a slab in our DFT code, with a search for lower electronic states, 2 runs (87 to 92 atoms): 67 to 149 s each on 16 vCPUs (AMD EPYC, Intel Xeon).", "searches for saddles and their ends with a learned potential, and not DFT (92 atoms): 17 s on one shared H100.", "rev-vdW-DF2 force constants of an adsorbate by finite differences in our DFT code (92 atoms): 1,831 s on 16 vCPUs (Intel Xeon)."]}